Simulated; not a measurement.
{"formula": "Nd2Zr2O7", "space_group": "Fd-3m", "property": "relaxed structure and ground state", "method": {"name": "rev-vdW-DF2", "program": "VASP 6.6.1", "in_general": "The crystal is relaxed with density functional theory in VASP, a plane-wave PAW code, using rev-vdW-DF2, a nonlocal van der Waals functional, with spin. DFT starts from a learned potential's guess (PET-MAD or PET-OMat) where that lies near the starting structure, and from the starting structure too where the guess goes far. A few collinear magnetic orders are tried wherever a moment survives, and the relaxation keeps the starting symmetry unless such an order lowers it. All this is at 0 K, for perfectly ordered crystals, without zero-point energy, spin–orbit coupling or a Hubbard U. VASP gives the energies, forces and stresses, and our own optimiser moves the atoms and the cell, with the stress corrected for the finite cutoff.", "caveats": ["Holding 4f in the core can leave false steps in formation energy against La and Lu, which keep it in the valence. We haven't measured them in rev-vdW-DF2. A frozen 4f shell overstates the lanthanides' contraction. In our r²SCAN tests against measured cells, insulators' volumes were typically 2% too large with Pr or Nd and 1 to 2% too small with Dy to Tm, against 0.5% too large with Y, La or Lu.", "Our PAW files hold the 4f electrons of Nd in the core, as those of a trivalent ion, so its 4f moments and levels are left out unless a method treats that shell by name."]}, "notes": ["Nd is calculated as trivalent, with its 4f electrons held in the core, so their moment and levels are left out.", "Holding 4f in the core can leave false steps in formation energy against La and Lu, which keep it in the valence. We haven't measured them in rev-vdW-DF2. A frozen 4f shell overstates the lanthanides' contraction. In our r²SCAN tests against measured cells, insulators' volumes were typically 2% too large with Pr or Nd and 1 to 2% too small with Dy to Tm, against 0.5% too large with Y, La or Lu."], "values": {"volume_Å3_per_atom": 13.95, "density_g_per_cm3": 6.31, "formation_energy_eV_per_atom": -3.635, "band_gap_eV": 3.51, "least_direct_gap_eV": 3.52, "magnetic_order_without_4f_moments": "none"}, "structure": {"origin_choice": 2, "cell": {"a": 10.707}, "sites": [["Nd", "16c", 0, 0, 0], ["Zr", "16d", 0.5, 0.5, 0.5], ["O", "8a", 0.125, 0.125, 0.125], ["O", "48f", 0.4151, 0.125, 0.125]], "relaxed_in": "rev-vdW-DF2", "starting_structure": "a measured one from the Crystallography Open Database", "before_relaxation": {"space_group": "Fd-3m", "origin_choice": 2, "cell": {"a": 10.684}, "sites": [["Nd", "16c", 0, 0, 0], ["Zr", "16d", 0.5, 0.5, 0.5], ["O", "8a", 0.125, 0.125, 0.125], ["O", "48f", 0.4154, 0.125, 0.125]]}}, "measured": ["Measured at an unlisted temperature: a = 10.684 Å (Physica Status Solidi, Sectio B: Basic Research 101, 765, 1980; COD 1530978). The relaxed volume is 0.7% larger. In the measured cell, the relaxed fractional coordinates put every atom within 0.01 Å of its measured place."], "notes_on_the_results": {"notes": ["Relaxed Nd₂Zr₂O₇: space group Fd-3m, 22 atoms in the primitive cell, 13.95 Å³ per atom, 6.31 g/cm³", "Neighbours: Nd has 8 O (2 at 2.32 and 6 at 2.59 Å). Zr has 6 O at 2.10 Å [ZrO₆ octahedron, angles 82 to 98°]. O1 has 4 Nd at 2.32 Å. O2 has 2 Zr at 2.10 Å (129° apart) and 2 Nd at 2.59 Å. The shortest Nd–Nd distance is 3.79 Å, Nd–Zr 3.79 Å and Zr–Zr 3.79 Å.", "Formation energy: −3.635 eV per atom, from double hcp Nd (space group P6_3/mmc), hcp Zr (space group P6_3/mmc) and O₂ molecules.", "Magnetism: no moments survive from a start with parallel spins. Nd's 4f moment is left out, since its 4f electrons are held in the core.", "Band gap (rev-vdW-DF2): 3.51 eV, indirect, from X to Γ. The least direct gap is 3.52 eV, at Γ."]}, "run_times": {"this_calculation": ["The learned potential PET-OMat, first guess at the structure, which DFT may not use (22 atoms): 9 s on 4 vCPUs (AMD EPYC).", "VASP, rev-vdW-DF2 single point, 2 runs (22 atoms): 23 s (16 k-points, spin-polarised, light settings) and 86 s (4×4×4 k-mesh) on 32 vCPUs (AMD EPYC).", "The learned potential PET-OMat, finite-difference Hessian to precondition DFT's relaxation (22 atoms): 12 s on 4 vCPUs (AMD EPYC).", "VASP, rev-vdW-DF2 relaxation (22 atoms, 16 k-points, 3 steps): 1.8 min on 32 vCPUs (AMD EPYC).", "VASP, rev-vdW-DF2 single point with band energies (22 atoms, 3×3×3 k-mesh, bands at 25 k-points): 85 s on 32 vCPUs (AMD EPYC).", "Together these used 2.7 vCPU-hours."]}}